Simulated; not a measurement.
{"formula": "Ta2CAs", "space_group": "P6_3/mmc", "property": "relaxed structure and formation energy", "method": {"name": "r²SCAN", "program": "dft", "known_error": "On compounds other than oxides and halides in our tests, it missed measured formation enthalpies by 0.06 eV per atom and volumes by 1.6% on average. Its competing phases and elements may have used any of our builds. Put on one zero, their energies agreed within 0.13 meV per atom in nine of ten, but about one magnetic run in fifty ended in another state."}, "notes": ["A learned potential took the relaxation's first steps, and DFT finished it. No distortion of lower symmetry was looked for, except any that an order of spins or orbitals brings, so the crystal may be unstable against one.", "The values with spin–orbit coupling rest on a further run, with no atom moved. All the others leave it out.", "The hull is built from a list of measured and predicted phases of these elements, in the same method. Most of those were relaxed by a learned potential and then loosely by DFT, which in a few left the potential's cell as it was.", "In our tests the cohesive energies of 22 transition metals missed by 0.4 eV per atom on average, and a compound carries its elements' errors in proportion.", "The states at the Fermi level are averaged over about 0.1 eV.", "Our list of phases has no other structure of this formula, so none was compared."], "structure": {"cell": {"a": 3.335, "c": 11.791}, "sites": [["Ta", "4f", "1/3", "2/3", 0.5938], ["C", "2a", 0, 0, 0], ["As", "2c", "1/3", "2/3", 0.25]], "relaxed_in": "r²SCAN", "before_relaxation": {"source": "a calculated one, made by putting other elements into a structure from the Materials Project or the Crystallography Open Database and relaxing it with the learned potential PET-OMat", "space_group": "P6_3/mmc", "cell": {"a": 3.323, "c": 12.066}, "sites": [["Ta", "4f", "1/3", "2/3", 0.5936], ["C", "2a", 0, 0, 0], ["As", "2c", "1/3", "2/3", 0.25]]}}, "values": {"formation_energy_eV_per_atom": -0.667, "energy_above_hull_meV_per_atom": 0, "cohesive_energy_eV_per_atom": 7.27, "band_gap_eV": 0.0, "states_at_fermi_level_per_eV_per_atom": 0.28, "unenhanced_sommerfeld_coefficient_mJ_per_K2_per_mol_of_atoms": 0.67, "density_g_per_cm3": 13.12, "volume_Å3_per_atom": 14.2, "magnetic_order": "none", "formation_energy_with_spin_orbit_eV_per_atom": -0.661, "band_gap_with_spin_orbit_eV": 0.0, "states_at_fermi_level_with_spin_orbit_per_eV_per_atom": 0.28, "dimensions_of_bonding": 3, "is_polar": false, "nearest_neighbours_Å": {"Ta–C": 2.22, "Ta–As": 2.66}, "neighbours": {"Ta": "3 C at 2.22 Å, 3 As at 2.66 Å and 10 Ta (3 at 2.93, 6 at 3.34 and 1 at 3.68 Å) [TaC₃As₃ octahedron, angles 78 to 97°]", "C": "6 Ta at 2.22 Å", "As": "6 Ta at 2.66 Å"}, "lowest_mixture_of_other_formulas": [{"formula": "Ta6C5", "space_group": "P3_112", "share_of_atoms": 0.55, "formation_energy_eV_per_atom": -0.718, "structure_is_by_analogy": true}, {"formula": "TaAs", "space_group": "I4_1md", "share_of_atoms": 0.3, "formation_energy_eV_per_atom": -0.636, "structure_is_from": "the Materials Project"}, {"formula": "TaAs2", "space_group": "C2/m", "share_of_atoms": 0.15, "formation_energy_eV_per_atom": -0.537, "structure_is_from": "the Materials Project"}], "energy_above_that_mixture_meV_per_atom": -1}, "notes_on_the_results": {"notes": ["Through its 3 C and 3 As, Ta shares a face with 1 Ta, edges with 9 Ta, and corners with 9 Ta (Ta–C/As–Ta 138 to 180°).", "The formation energy is relative to bcc Ta, graphite and black As (not its usual form).", "The relaxed crystal is itself among the listed phases, one built by analogy with a form of Nb₂CAs.", "No lower state came from starting with parallel spins."]}, "run_times": {"relaxation_and_ground_state": ["The learned potential PET-MAD, first guess at the structure, which DFT may not use (8 atoms): 10 s on 4 vCPUs (AMD EPYC).", "r²SCAN single point, 5 runs (8 atoms): from 5 s (363 k-points, light settings) to 13 s (1,125 k-points) on 4 vCPUs (Intel Xeon), summing to 45 s.", "r²SCAN relaxation (8 atoms, 484 k-points, 4 steps): 3 s on one H100 GPU.", "r²SCAN relaxation (8 atoms, 1,125 k-points, 4 steps): 12 s on 4 vCPUs (AMD EPYC 9R45).", "r²SCAN single point with band energies (8 atoms, 576 k-points, bands at 184 k-points): 3 s on one H100 GPU.", "r²SCAN single point with density of states (8 atoms, 243 k-points, 1,944-point k-mesh for the density of states): 7 s on 4 vCPUs (AMD EPYC 9R45).", "r²SCAN+SOC single point with density of states (8 atoms, 243 k-points, 1,944-point k-mesh for the density of states): 3 s on one H100 GPU.", "Together these used 4.9 vCPU-minutes and 9 s of an H100."]}}